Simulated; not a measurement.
{"formula": "Ta2Cr3Ge", "space_group": "P6_3/mmc", "property": "Bader charges", "method": {"name": "r²SCAN, with Bader's analysis of the density", "program": "our DFT code", "known_error": "In our tests on over 100 crystals, our DFT code's and VASP's mean charges of an element differed by 0.01 e in the median, and by about 0.3 e at most, in perchlorates, where our DFT code's match a calculation with all the electrons."}, "notes": ["A Bader charge is not an oxidation state: in a salt it's usually smaller, and in an alloy it also counts how the atoms share the space.", "Our own script averages the atoms' charges, and gives any maximum of the density on a bond between two like atoms of a non-metal or metalloid to those atoms.", "Electrons between the atoms, as in an electride, count as an atom's unless the density has a maximum there.", "The values leave out spin–orbit coupling.", "The remaining notes are on the crystal's structure and ground state.", "r²SCAN puts the magnetic metals Cr, Fe and Co too low in energy beside many of their compounds, so one that has been made can seem unstable, most of all where that element is among its competing phases."], "values": {"mean_charges_e": {"Ta": 0.74, "Cr": -0.13, "Ge": -1.1}, "mean_basin_volumes_Å3": {"Ta": 15.3, "Cr": 12.2, "Ge": 16.3}}, "structure": {"cell": {"a": 4.862, "c": 8.145}, "sites": [["Ta", "4f", "1/3", "2/3", 0.0667], ["Cr", "6h", 0.8251, 0.6502, 0.25], ["Ge", "2a", 0, 0, 0]], "relaxed_in": "r²SCAN", "starting_structure": "a calculated one from the Open Quantum Materials Database"}, "ground_state": {"method": "r²SCAN", "program": "our DFT code", "energy_above_hull_meV_per_atom": 34, "magnetic_order": "none"}, "run_times": {"this_property": ["Our DFT code, r²SCAN single point with Bader charges (12 atoms, 600 k-points): 45 s on 4 vCPUs (AMD EPYC)."]}}